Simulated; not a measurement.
{"formula": "C3H8NNaO6S", "space_group": "P2_1/c", "property": "electric field gradients and quadrupole couplings", "method": {"name": "r²SCAN+rVV10", "program": "dft", "known_error": "In our tests on 74 crystals, 83 quadrupole couplings of various elements lay typically 10% from the measured ones, and within 25% four times in five, though small ones can be far off."}, "notes": ["The gradients are for atoms at rest. Vzz is the tensor's principal value of largest size. A coupling is the size of eQVzz/h, for the isotope's tabulated quadrupole moment Q (Stone, IAEA, INDC(NDS)-0833, 2021). A site's number counts its element's sites in the structure's order.", "Our tests had no ²H, and no ¹⁴N in a molecule. Where water or a CH₃, NH₃ or NH₄ group turns, a measured coupling is an average, and can be far smaller.", "The remaining notes are on the crystal's structure and ground state.", "The gap in r²SCAN+rVV10 is typically 20 to 30% too narrow, by our tests."], "caution": "Some of these results are doubtful; see the notes after them.", "values": {"sites": {"Na": {"Vzz_1e21_V_per_m2": -0.33, "asymmetry": 0.67, "Vzz_axis": "at 29° to its shortest bond (to O)", "isotope": "23Na", "quadrupole_coupling_size_MHz": 0.833, "highest_NQR_line_MHz": 0.446}, "C1": {"Vzz_1e21_V_per_m2": 3.85, "asymmetry": 0.17}, "C2": {"Vzz_1e21_V_per_m2": 1.64, "asymmetry": 0.86}, "C3": {"Vzz_1e21_V_per_m2": 3.25, "asymmetry": 0.49}, "O1": {"Vzz_1e21_V_per_m2": -11.7, "asymmetry": 0.62, "isotope": "17O", "quadrupole_coupling_size_MHz": 7.23, "highest_NQR_line_MHz": 2.04}, "O2": {"Vzz_1e21_V_per_m2": -13.7, "asymmetry": 0.84, "isotope": "17O", "quadrupole_coupling_size_MHz": 8.47, "highest_NQR_line_MHz": 2.3}, "O3": {"Vzz_1e21_V_per_m2": 12.3, "asymmetry": 0.07, "isotope": "17O", "quadrupole_coupling_size_MHz": 7.64, "highest_NQR_line_MHz": 2.29}, "O4": {"Vzz_1e21_V_per_m2": -13.5, "asymmetry": 0.46, "isotope": "17O", "quadrupole_coupling_size_MHz": 8.35, "highest_NQR_line_MHz": 2.41}, "O5": {"Vzz_1e21_V_per_m2": 12.2, "asymmetry": 0.11, "isotope": "17O", "quadrupole_coupling_size_MHz": 7.56, "highest_NQR_line_MHz": 2.26}, "O6": {"Vzz_1e21_V_per_m2": 12.3, "asymmetry": 0.11, "isotope": "17O", "quadrupole_coupling_size_MHz": 7.62, "highest_NQR_line_MHz": 2.28}, "N": {"Vzz_1e21_V_per_m2": 2.93, "asymmetry": 0.47, "isotope": "14N", "quadrupole_coupling_size_MHz": 1.45, "highest_NQR_line_MHz": 1.26}, "H1": {"Vzz_1e21_V_per_m2": 3.76, "asymmetry": 0.12, "isotope": "2H", "quadrupole_coupling_size_MHz": 0.26, "highest_NQR_line_MHz": 0.203}, "H2": {"Vzz_1e21_V_per_m2": 1.97, "asymmetry": 0.05, "isotope": "2H", "quadrupole_coupling_size_MHz": 0.136, "highest_NQR_line_MHz": 0.104}, "H3": {"Vzz_1e21_V_per_m2": 2.74, "asymmetry": 0.04, "isotope": "2H", "quadrupole_coupling_size_MHz": 0.189, "highest_NQR_line_MHz": 0.144}, "H4": {"Vzz_1e21_V_per_m2": 2.63, "asymmetry": 0.05, "isotope": "2H", "quadrupole_coupling_size_MHz": 0.181, "highest_NQR_line_MHz": 0.138}, "H5": {"Vzz_1e21_V_per_m2": 3.73, "asymmetry": 0.12, "isotope": "2H", "quadrupole_coupling_size_MHz": 0.258, "highest_NQR_line_MHz": 0.201}, "H6": {"Vzz_1e21_V_per_m2": 2.82, "asymmetry": 0.04, "isotope": "2H", "quadrupole_coupling_size_MHz": 0.195, "highest_NQR_line_MHz": 0.148}, "H7": {"Vzz_1e21_V_per_m2": 2.56, "asymmetry": 0.07, "isotope": "2H", "quadrupole_coupling_size_MHz": 0.177, "highest_NQR_line_MHz": 0.136}, "H8": {"Vzz_1e21_V_per_m2": 2.62, "asymmetry": 0.06, "isotope": "2H", "quadrupole_coupling_size_MHz": 0.181, "highest_NQR_line_MHz": 0.138}, "S": {"Vzz_1e21_V_per_m2": -1.74, "asymmetry": 0.26, "isotope": "33S", "quadrupole_coupling_size_MHz": 2.93, "highest_NQR_line_MHz": 1.48}}}, "structure": {"cell": {"a": 5.691, "b": 11.605, "c": 11.569, "beta": 109.22}, "sites": [["Na", "4e", 0.0476, 0.2479, 0.3246], ["C", "4e", 0.2112, 0.5045, 0.3136], ["C", "4e", 0.3973, 0.0092, 0.6424], ["C", "4e", 0.4327, 0.5332, 0.2719], ["O", "4e", 0.0153, 0.5592, 0.2591], ["O", "4e", 0.1939, 0.7373, 0.5392], ["O", "4e", 0.2293, 0.2158, 0.6688], ["O", "4e", 0.2384, 0.0692, 0.8965], ["O", "4e", 0.3305, 0.693, 0.806], ["O", "4e", 0.3605, 0.178, 0.492], ["N", "4e", 0.3289, 0.5053, 0.6383], ["H", "4e", 0.0688, 0.747, 0.4588], ["H", "4e", 0.1831, 0.0176, 0.1716], ["H", "4e", 0.2154, 0.5195, 0.0823], ["H", "4e", 0.3001, 0.0331, 0.054], ["H", "4e", 0.3476, 0.7345, 0.0297], ["H", "4e", 0.3192, 0.5928, 0.6218], ["H", "4e", 0.4417, 0.627, 0.2679], ["H", "4e", 0.4599, 0.0273, 0.3907], ["S", "4e", 0.4149, 0.1608, 0.6239]], "relaxed_in": "r²SCAN+rVV10", "starting_structure": "a measured one from the Crystallography Open Database"}, "ground_state": {"method": "r²SCAN+rVV10", "program": "dft", "energy_above_hull_meV_per_atom": 89, "magnetic_order": "none"}, "notes_on_the_results": {"notes": ["Where the asymmetry is near 1, Vzz's sign and axis say little."]}, "run_times": {"this_property": ["r²SCAN+rVV10 single point with electric field gradients (80 atoms, 60 k-points): 36 s on 16 vCPUs (Intel Xeon)."]}}